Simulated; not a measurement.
{"formula": "UCo2P2", "space_group": "P4/nmm", "property": "Bader charges", "method": {"name": "r²SCAN, with Bader's analysis of the density", "program": "our DFT code", "known_error": "In our tests on over 100 crystals, our DFT code's and VASP's mean charges of an element differed by 0.01 e in the median, and by about 0.3 e at most, in perchlorates, where our DFT code's match a calculation with all the electrons."}, "notes": ["Sites are numbered by element in the order of the structure's list, and are given only where an element's atoms differ by 0.05 e or more.", "A Bader charge is not an oxidation state: in a salt it's usually smaller, and in an alloy it also counts how the atoms share the space.", "Our own script averages the atoms' charges, and gives any maximum of the density on a bond between two like atoms of a non-metal or metalloid to those atoms.", "Electrons between the atoms, as in an electride, count as an atom's unless the density has a maximum there.", "The values leave out spin–orbit coupling.", "The remaining notes are on the crystal's structure and ground state.", "A partly filled 5f shell has several states in r²SCAN, and a calculation can end in one that is up to 0.1 eV per atom above the lowest, with another gap and another ranking of the magnetic orders. In our tests, r²SCAN's volumes for metals with moments on uranium ran from 4% too small to 7% too large.", "DFT can miss strong correlation in the 5f bands of uranium, so the real states at the Fermi level may be quite different.", "r²SCAN can give a metal moments that are too large, or that the real one lacks, and can choose the wrong order."], "caution": "The crystal's structure or ground state is in some doubt; see the notes after the results.", "values": {"mean_charges_e": {"U": 1.64, "Co": -0.07, "P": -0.74}, "charges_of_unlike_sites_e": {"Co1": -0.02, "Co2": -0.13, "P1": -0.55, "P2": -0.94}, "mean_basin_volumes_Å3": {"U": 18.2, "Co": 10.9, "P": 14.8}}, "structure": {"origin_choice": 2, "cell": {"a": 3.979, "c": 8.792}, "sites": [["U", "2c", 0.25, 0.25, 0.249], ["Co", "2a", 0.75, 0.25, 0], ["Co", "2c", 0.25, 0.25, 0.6098], ["P", "2b", 0.75, 0.25, 0.5], ["P", "2c", 0.25, 0.25, 0.8643]], "relaxed_in": "r²SCAN", "starting_structure": "a calculated one from the Materials Project"}, "ground_state": {"method": "r²SCAN", "program": "our DFT code", "energy_above_hull_meV_per_atom": 0, "magnetic_order": "antiferromagnetic", "kind_of_order_is_decided_in_this_method": false}, "notes_on_the_results": {"notes": ["The remaining notes are on the crystal's structure and ground state.", "The ground state's moments on uranium are the spins alone, without the orbital moments that spin–orbit coupling brings. The real moments on uranium, and their order, may be quite different, and in many such metals they vanish.", "The magnetic order is undecided, since the lowest states are too close to rank with confidence."]}, "run_times": {"this_property": ["Our DFT code, r²SCAN single point with Bader charges (20 atoms, 324 k-points, spin-polarised): 86 s on 16 vCPUs (AMD EPYC)."]}}